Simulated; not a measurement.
{"formula": "CePt5", "space_group": "P6/mmm", "property": "plasma frequency and Fermi velocity", "method": {"name": "r²SCAN", "program": "The DFT code and BoltzTraP2 26.3.1", "known_error": "In our tests on 28 metals, its plasma frequencies missed the measured ones by 13% in the median and were mostly too high, most of all in the magnets Fe and FeSn, at 1.7 and 2.6 times the measured."}, "notes": ["BoltzTraP2 interpolated the bands from 7728 irreducible k-points. The sums over the Fermi surface are at 300 K, without spin–orbit coupling, averaged over magnetic domains. The plasma frequency is Drude's, unscreened. All electrons are taken to have one mean free path λ, which isn't calculated. Correlations that make electrons heavier are left out.", "These are the figures of the magnetic order that is given, and can change much with that order.", "Where Ce's 4f states lie at the Fermi level, their correlation can make the real velocity and plasma frequency far lower.", "The remaining notes are on the crystal's structure and ground state.", "r²SCAN leaves the 4f electron of trivalent Ce at the Fermi level, which can make an insulator a metal. A partly filled 4f shell has several states in r²SCAN, and a calculation can end in one that is up to 0.1 eV per atom above the lowest.", "r²SCAN can give a metal moments that are too large, or that the real one lacks, and can choose the wrong order."], "caution": "The crystal's structure or ground state is in some doubt; see the notes after the results.", "structure": {"cell": {"a": 5.383, "c": 4.409}, "sites": [["Ce", "1a", 0, 0, 0], ["Pt", "2c", "1/3", "2/3", 0], ["Pt", "3g", 0.5, 0, 0.5]], "relaxed_in": "r²SCAN", "starting_structure": "a measured one from the Crystallography Open Database"}, "values": {"plasma_frequency_eV": 4.17, "rms_fermi_velocity_1e5_m_per_s": 3.56, "resistivity_times_mean_free_path_1e-16_ohm_m2": 11.4, "lowest_plasma_frequency_eV": 3.64, "highest_plasma_frequency_eV": 5.05, "resistivity_times_mean_free_path_along_best_axis_1e-16_ohm_m2": 8.2, "resistivity_times_mean_free_path_along_worst_axis_1e-16_ohm_m2": 14.3}, "ground_state": {"method": "r²SCAN", "program": "dft", "energy_above_hull_meV_per_atom": 0, "magnetic_order": "antiferromagnetic"}, "notes_on_the_results": {"notes": ["The plasma frequency is 3.64 eV in the ab plane and 5.05 along c, with a root mean square of 4.17. On their own k-mesh, these sums have 0.97 states per eV and atom at the Fermi level.", "The resistivity times λ is 14.3 × 10⁻¹⁶ Ω m² in the ab plane and 8.20 along c, with a harmonic mean of 11.4.", "The remaining notes are on the crystal's structure and ground state.", "Learned potentials relaxed some other structures of this formula and put them higher, and DFT didn't calculate them, so one may still be lower."]}, "run_times": {"this_property": ["r²SCAN single point with band energies, 68 runs (12 atoms, 392 k-points, spin-polarised): from 2.9 min (bands at 72 k-points) to 6.9 min (bands at 407 k-points) on 16 vCPUs, summing to 4.6 h.", "BoltzTraP2, band interpolation and Boltzmann transport, 5 runs (12 atoms, 18 bands): from 5 s (72 irreducible k-points) to 46 s (2,820 irreducible k-points) on 4 vCPUs (AMD EPYC), summing to 73 s.", "BoltzTraP2, band interpolation and Boltzmann transport (12 atoms, 18 bands, 7,728 irreducible k-points): 3.5 min on 32 vCPUs (AMD EPYC).", "Together these used 76 vCPU-hours."]}}